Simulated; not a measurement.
{"formula": "BaCu2SnS4", "space_group": "C2", "property": "orbital make-up of the electronic states", "method": {"name": "r²SCAN, with Löwdin's projections of the states", "program": "our DFT code", "known_error": "In our tests on 61 crystals, our DFT code and VASP agreed within 0.05 eV on a centre and 1 point on a share nine times in ten, but another choice of orbitals often changes a share by 10 to 60% of itself, and typically moves a centre by 0.1 eV, or by 0.3 for an early metal's d and 0.7 for a metal's p."}, "notes": ["Our DFT code projects the states on free atoms' orbitals, made orthogonal by Löwdin's method, and our own script averages over energy, so counts and shares are approximate.", "A shell's centre is the mean energy of the middle 80% of its filled states, over all its element's atoms, and its marks are the means around their 10% and 90% points. Its count includes its share of the bonds, so a formally empty shell has one too.", "Energies are from the valence-band top, and states are counted down to −12 eV, or −17 for Ba 5p, Sn 5s, Sn 5p and S 3p. A shell may have gaps between its marks, so its centre is a mean and needn't be a level. Weight in a distant band can pull a mark far out, and the centre too.", "The shares of the highest filled and the lowest empty state are means over any states that are degenerate with them. Those within 0.3 eV can differ, since a flatter band nearby can outweigh that state.", "The rest of the states lies in shells that aren't named, such as most elements' outer s, or in no orbital, as between the atoms. At the lowest empty state it is so large that the named shells are a poor description. Most metals' empty p shells aren't projected on, so their neighbours' counts and shares take in part of that weight.", "The empty d shell of Ba is projected on for the shares, and not for the counts.", "The d shell of Ba is wide enough to take in part of the neighbours' states, so its weight in the filled states can be too high.", "These states are calculated without spin–orbit coupling, which would split Ba 5p and Sn 5p.", "The remaining notes are on the crystal's structure and ground state.", "r²SCAN puts Cu's and Ag's filled d levels too high, so such a compound's gap is typically 0.6 to 1.1 eV too narrow, and can close."], "structure": {"cell": {"a": 10.816, "b": 6.32, "c": 7.514, "beta": 131.18}, "sites": [["Ba", "2a", 0, 0, 0], ["Cu", "4c", 0.2003, 0.9423, 0.6227], ["Sn", "2b", 0, 0.505, 0.5], ["S", "4c", 0.1715, 0.7397, 0.8357], ["S", "4c", 0.1765, 0.2696, 0.4968]], "relaxed_in": "r²SCAN", "starting_structure": "a calculated one from the Alexandria database"}, "values": {"filled_shells": {"Ba 5p": {"electrons_per_atom": 6.0, "centre_eV": -12.98, "lower_mark_eV": -13.8, "upper_mark_eV": -12.4}, "Cu 3d": {"electrons_per_atom": 9.7, "centre_eV": -1.7, "lower_mark_eV": -3.5, "upper_mark_eV": -0.7}, "Sn 5s": {"electrons_per_atom": 1.2, "centre_eV": -8.9, "lower_mark_eV": -14.3, "upper_mark_eV": -4.9}, "Sn 5p": {"electrons_per_atom": 2.0, "centre_eV": null, "lower_mark_eV": null, "upper_mark_eV": -2.3}, "S 3p": {"electrons_per_atom": 4.9, "centre_eV": -3.3, "lower_mark_eV": -5.6, "upper_mark_eV": -0.9}}, "shares_within_0.3_eV_of_the_valence_band_top_percent": {"Cu 3d": 52, "S 3p": 40, "Sn 5p": 2, "Ba 5d": 1, "the rest": 5}, "shares_within_0.3_eV_of_the_conduction_band_bottom_percent": {"S 3p": 31, "Sn 5s": 20, "Ba 5d": 6, "Cu 3d": 3, "Sn 5p": 1, "the rest": 39}, "shares_of_the_highest_filled_state_percent": {"Cu 3d": 50, "S 3p": 41, "Sn 5p": 3, "Ba 5d": 1, "the rest": 4}, "shares_of_the_lowest_empty_state_percent": {"S 3p": 24, "Sn 5s": 18, "Ba 5d": 8, "Cu 3d": 3, "the rest": 47}}, "ground_state": {"method": "r²SCAN", "program": "our DFT code", "energy_above_hull_meV_per_atom": 29, "magnetic_order": "none"}, "notes_on_the_results": {"notes": ["Part of Sn 5p lies far down, among the s bands, which pull its lower mark down to −13.5 eV, and can pull its centre too, which comes out at −6.48 eV, so neither is given as a value.", "The highest energy at which Ba 5p holds most of the states is −12.12 eV, and the next band begins 4.35 eV above that.", "The remaining notes are on the crystal's structure and ground state.", "The crystal lies 29 meV per atom above another structure of this formula, one from the Materials Project in space group P3_121."]}, "run_times": {"this_property": ["Our DFT code, r²SCAN single point with density of states, 2 runs (8 atoms, 5×5×5 k-mesh, 12×12×12 k-mesh for the density of states): 46 to 54 s each on 16 vCPUs (AMD EPYC).", "Of these, the runs added for the analysis of the shells (methods run: r²SCAN) used 14 vCPU-minutes.", "Of these, the runs added for the analysis of the band edges (methods run: r²SCAN) used 12 vCPU-minutes.", "A calculation may also rest on runs that weren't added for it."]}}